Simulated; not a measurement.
{"formula": "NiPt", "space_group": "P4/mmm", "property": "dilute substitutional solute", "of": {"solute": "Y"}, "method": {"name": "r²SCAN supercell, relaxed in a fixed cell and corrected for its strain", "program": "dft", "known_error": "In pure non-magnetic metals, plain r²SCAN missed 22 measured heats of solution by 0.13 eV on average and up to 0.5, 32 changes of volume by 0.6 Å³ and up to 3.8, with transition metals' the worst, and 18 bindings with a vacancy by 0.07 eV and up to 0.2, and all three heats at saturation were 0.3 to 0.7 eV too high; no compound was checked; no magnet was checked in this functional."}, "notes": ["One atom of Y took the place of one of Ni or Pt in a ferromagnetic supercell of 64 atoms that repeats every 10.5 Å, and the atoms were relaxed in the fixed cell. Each of two unlike sites was calculated.", "No site between the atoms was calculated. Each relaxation kept its starting symmetry, so a lower form with less would have been missed. Zero-point motion and the entropy of vibrations are left out.", "The values leave out spin–orbit coupling.", "The remaining notes are on the crystal's structure and ground state.", "r²SCAN can give a metal moments that are too large, or that the real one lacks, and can choose the wrong order."], "caution": "Some of these results are doubtful; see the notes after them.", "structure": {"cell": {"a": 2.71, "c": 3.572}, "sites": [["Ni", "1a", 0, 0, 0], ["Pt", "1d", 0.5, 0.5, 0.5]], "relaxed_in": "r²SCAN", "starting_structure": "a calculated one from the Materials Project"}, "values": {"replaces": "Ni", "heat_of_solution_from_its_element_eV": -1.67, "chemical_potential_of_the_replaced_atom_for_that_heat_from_its_element_eV": -0.16, "heat_of_solution_at_saturation_eV": 2.02, "change_of_volume_Å3_per_solute_atom": 14.5}, "ground_state": {"method": "r²SCAN", "program": "dft", "energy_above_hull_meV_per_atom": 0, "magnetic_order": "ferromagnetic"}, "notes_on_the_results": {"notes": ["Its heat of solution on Ni is −1.67 eV, counted from hcp Y (space group P6_3/mmc, ferromagnetic in r²SCAN, unlike the real metal; the moments lower it by about 40 meV per atom), so dissolving it gives off heat. That is for the growth of the host that favours the solute most, with a chemical potential, counted from the element at 0 K, of −0.16 eV for Ni, in equilibrium with solid Ni₃Pt₅ from Alexandria. It would be −0.83 eV on Pt, in the growth that favours each. So those differences aren't site preferences. In a growth in which the host is poorest in Ni, the Y prefers the site of Ni to that of Pt by 0.95 eV. In a growth in which the host is poorest in Pt, the Y prefers the site of Ni to that of Pt by 0.72 eV. At saturation the heat on Ni is 2.02 eV, with chemical potentials, counted from the elements at 0 K, of −3.58 eV for Y and −0.05 eV for Ni, in equilibrium with solid Ni₃Pt from the Materials Project and solid YPt₃ from the Materials Project. The higher that is, the less dissolves.", "Relaxing moves the nearest atoms: 8 Pt by 0.11 Å outwards on average; 4 Ni by 0.06 Å outwards on average. By the cell's stress and the host's bulk modulus, each atom of Y would swell the crystal by 14.5 Å³, or 111% of a mean atom's volume. For the fixed cell's strain, 0.12 eV has been taken off its energy there. For so large a misfit, larger cells changed the heats by up to 0.2 eV in our tests. The Y has next to no moment. It changes the crystal's net moment by −1.85 μB.", "The remaining notes are on the crystal's structure and ground state.", "Learned potentials relaxed some other structures of this formula and put them higher, and DFT didn't calculate them, so one may still be lower."]}, "run_times": {"this_property": ["Choice of a supercell: 3 s on 16 vCPUs (Intel Xeon).", "r²SCAN single point, 3 runs (2 atoms, 6,144 k-points, spin-polarised): 10 to 19 s each on 4 vCPUs (AMD EPYC), summing to 46 s.", "r²SCAN single point, 3 runs (64 atoms, 192 k-points, spin-polarised): 5.6 to 6.8 min each on 16 vCPUs (AMD EPYC), summing to 19 min.", "r²SCAN relaxation in a fixed cell, 4 runs (64 atoms, 3×3×3 k-mesh, spin-polarised): from 2.1 min (6 steps) to 5.4 min (9 steps) on 16 vCPUs (AMD EPYC), summing to 13 min.", "Together these used 8.6 vCPU-hours.", "Its runs, timed or not, include those on the perfect crystal, but not any shared ones behind its elements' energies and its competing phases."]}}